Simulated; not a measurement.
{"formula": "MgCoSi2O6", "space_group": "Pbca", "property": "effective masses", "method": {"name": "r²SCAN+U without spin–orbit coupling or phonons, as the bare bands' conductivity masses, averaged over each edge's carriers at 300 K", "program": "The DFT code and BoltzTraP2 26.3.1"}, "notes": ["A carrier's mass is the harmonic mean over directions.", "The distance to the next band is the least at one k-point, among the states within 0.1 eV of the edge.", "The moments are held in their order, which a real crystal may have lost at 300 K. Another order, even of nearly the same energy, can halve or double a heavy mass.", "Values are capped at 50 mₑ. A heavier mass is only rough, and the interpolation's noise can make it far too light.", "These masses can depend strongly on the U, and with the same U two codes differed by a quarter in one of our tests. Real carriers in such a crystal may hop as small polarons, which are left out.", "Coordinates of k are in the reciprocal axes of the conventional cell.", "The remaining notes are on the crystal's structure and ground state.", "In our tests on oxides, the gap in r²SCAN with a U missed measured ones by 0.5 eV on average, and was about as often too wide as too narrow.", "r²SCAN+U can choose the wrong magnetic order, or give one to a crystal that really has none."], "caution": "Some of these results are doubtful; see the notes after them.", "values": {"electron_mass_mₑ": "over 50", "electron_masses_by_direction_mₑ": {"along a": 24, "along c": "over 50", "along b": "over 50"}, "electron_density_of_states_mass_mₑ": 19, "effective_density_of_conduction_states_at_300_K_per_cm3": 2.1e+21, "conduction_bottom_at": "zone-boundary point k = (0.5, 0, 0)", "distance_to_the_next_conduction_band_of_its_spin_eV": 0.0, "hole_mass_mₑ": 30, "hole_masses_by_direction_mₑ": {"along a": 20, "along c": 22, "along b": "over 50"}, "hole_density_of_states_mass_mₑ": 18, "effective_density_of_valence_states_at_300_K_per_cm3": 2e+21, "valence_top_at": "Γ", "distance_to_the_next_valence_band_of_its_spin_eV": 0.0}, "structure": {"cell": {"a": 5.191, "b": 18.239, "c": 8.874}, "sites": [["Mg", "8c", 0.1293, 0.1243, 0.155], ["Co", "8c", 0.1366, 0.1235, 0.5129], ["Si", "8c", 0.0525, 0.7279, 0.6591], ["Si", "8c", 0.2061, 0.0266, 0.8364], ["O", "8c", 0.0403, 0.6837, 0.1629], ["O", "8c", 0.0494, 0.6899, 0.4968], ["O", "8c", 0.096, 0.5526, 0.6983], ["O", "8c", 0.1711, 0.1962, 0.727], ["O", "8c", 0.1932, 0.567, 0.985], ["O", "8c", 0.204, 0.5624, 0.3376]], "relaxed_in": "r²SCAN+U (U = 2.3 eV on Co)", "starting_structure": "a calculated one from the Materials Project"}, "ground_state": {"method": "r²SCAN+U", "program": "dft", "energy_above_hull_meV_per_atom": 0, "magnetic_order": "antiferromagnetic", "kind_of_order_is_decided_in_this_method": false}, "notes_on_the_results": {"notes": ["Electrons, whose edge lies at the zone-boundary point k = (0.5, 0, 0): 24.2 mₑ along a, 110 along c and 280 along b, with a harmonic mean of 56. Their density-of-states mass, with all bands and valleys, is 19.0 mₑ. At the edge's own wavevector, the next band of its spin lies 0.01 eV higher. Among the states within 0.1 eV of the edge, that vertical distance falls to zero.", "Holes, whose edge lies at Γ: 20.0 mₑ along a, 22.1 along c and 170 along b, with a harmonic mean of 29.6. Their density-of-states mass, with all bands and valleys, is 18.5 mₑ. At the edge's own wavevector, the next band of its spin lies 0.02 eV lower. Among the states within 0.1 eV of the edge, that vertical distance falls to zero.", "The remaining notes are on the crystal's structure and ground state.", "The magnetic order is undecided, since the lowest states are too close to rank with confidence."], "on_the_method": {"known_error": "We have no test on magnets or on bands as narrow as its electrons' and holes', whose masses depend strongly on the functional and the U, and whose real carriers often hop as small polarons."}}, "run_times": {"this_property": ["r²SCAN+U single point with band energies, 7 runs (80 atoms, 48 k-points, spin-polarised): from 2.0 min (bands at 5 k-points) to 13 min (bands at 160 k-points) on 16 vCPUs, summing to 57 min.", "BoltzTraP2, band interpolation and Boltzmann transport (80 atoms, 32 bands, 59 irreducible k-points): 4 s on 4 vCPUs (AMD EPYC).", "Together these used 15 vCPU-hours."]}}